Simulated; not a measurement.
{"material": "amorphous SiO₂/largely crystalline HfO₂ with an oxide layer of 50% C and 50% Gd", "family": "dipole layers between amorphous silica and largely crystalline hafnia", "design": {"dopant": "Gd", "codopant": "C", "share": 50}, "added_cations_1e14_per_cm2": {"C": 3.63, "Gd": 3.63}, "method": "Learned potentials made this structure. NEP89 quenched the two films, and PET-MAD relaxed them, and then, with every mass set to 25 u, melted the middle of the stack at 5000 K, held it at 3200 K for 4.5 ps, cooled it to 1400 K in 9 ps and then to 100 K, and relaxed it. r²SCAN in VASP at 420 eV (PAW, Γ point, dipole correction) then relaxed it for up to 12 steps, towards 0.12 eV/Å. Atoms tagged 0 stayed where the potentials put them, and those tagged 2 moved as one body. A threshold shift is the vacuum step of a blank, which is the same stack with a layer of HfO₂, less this stack's. The learned potential is poor for open 4f shells, so it melted Y in place of Gd, and only the DFT relaxation tells the two apart. There Gd is trivalent, with its 4f electrons held in the core, so their levels are left out of the gap. In trials with C alone, no chain of bonds joined the silica to the hafnia in 12 of 16 cells. The shift of such a cell is that of two separate faces with the oxide between them, and not of a bonded gate stack. About half of the carbon was free CO₂. Our DFT code has no PAW file of Eu, Gd or Yb with 4f in the core, so VASP calculated these cells. The undoped ones are our DFT code's.", "check_against_measurements": "This method missed its check: for six elements, differences between mean shifts were 0.32 V off, where 0.25 was allowed and predicting no change gives 0.44. That supports a large change's direction, and not its size. The other quantities are unchecked. No measured shift was compared for C. Measured with Gd alone, in other stacks: about −0.35 V from a cap of unknown dose, though +0.11 V without the gate's silicon overlayer (Caraveo-Frescas et al., Applied Physics Letters, 2012).", "limits": "There is no silicon channel, gate metal or fixed charge, and the layer was put at the interface by hand. The potentials have no explicit long-range electrostatics. PET-MAD's energies favour large dipoles more than r²SCAN's do, so it probably exaggerates differences between layers. The slab's free faces can set its gap. The melt's height is fixed by an assumed volume for each oxide, which the added thickness mostly repeats.", "note": "This is one small glass. Its step scatters from glass to glass by 0.6 to 1.2 V, depending on the layer, so only the mean of many is a prediction. A state's shares are of its weight inside VASP's PAW spheres, and another division would give other shares.", "zero_of_the_shifts": "The blank only adds HfO₂ to HfO₂, which should shift nothing, yet its vacuum step lies 0.26 ± 0.05 V from that of the stack with no layer, for an unknown cause. So the zero of these shifts is unsure by about that much, and those from the blank were mostly more negative than the measured ones.", "threshold_shift_of_all_cells_V": {"mean": -0.53, "standard_error": 0.09, "cells": 125, "mean_from_the_stack_with_no_layer": -0.276}, "r2SCAN": {"vacuum_step_hafnia_less_silica_eV": -0.427, "slab_gap_eV": 4.465, "highest_filled_state_shares": {"O": 0.95, "Si": 0.0, "Hf": 0.05, "Gd": 0.0, "C": 0.0}, "lowest_empty_state_shares": {"O": 0.32, "Si": 0.16, "Hf": 0.36, "Gd": 0.15, "C": 0.0}, "threshold_shift_V": -0.572, "largest_force_left_eV_per_angstrom": 0.213, "dopants": {"C": {"effective_coordination_number": 2.73, "oxygen_bond_angstrom": 1.259, "share_of_its_oxygens_on_Si": 0.0, "share_of_its_oxygens_on_Hf": 0.45}, "Gd": {"effective_coordination_number": 5.76, "oxygen_bond_angstrom": 2.318, "share_of_its_oxygens_on_Si": 0.14, "share_of_its_oxygens_on_Hf": 0.67}}, "Si_O_Si_bridges": 47, "oxygens_on_one_Si": 2, "O_O_bonds": 0}, "structure_from_the_learned_potentials": {"cell_angstrom": [10.5, 10.5, 30.0], "elements": "O O Si Si Si Si O Si O O O Si O O O O O O O O Si Si Si Si O O O O O O O Si O O O O O O Si O Si O O O Si Si Si Si O O Si Si Si O O O Si O O O O O O Si Si Si O O O O O O Hf O O O Hf O Hf O O Hf Hf O Hf O O O O Hf O Hf Hf O O O O O O O O O O O O O O O O Hf O O Hf Hf O Hf O O O O Hf Hf Hf O Hf Hf Hf Hf O O O O O O Hf O O O O Hf Hf O O Hf Gd C O Gd O O Gd C C O O O O O O Gd O O O O O C", "tags": "0100001111100111010100100100001000100110110110111110111110110001001100001121112222212221222111221122212121111112122221121212122112112221121121211111111111111111111111", "positions_angstrom": [[1.488, 1.186, 7.034], [3.579, 1.075, 10.364], [5.208, 3.607, 6.378], [2.001, 6.512, 8.599], [0.108, 1.765, 7.728], [2.524, 10.424, 6.808], [0.184, 3.721, 11.165], [7.971, 1.1, 12.082], [5.414, 4.618, 12.317], [7.104, 8.665, 15.064], [6.813, 2.249, 12.257], [10.142, 4.735, 8.028], [2.964, 9.984, 8.326], [9.675, 8.927, 10.572], [4.929, 9.442, 10.126], [7.24, 8.229, 10.517], [0.076, 7.246, 5.234], [8.702, 8.136, 12.91], [6.92, 10.474, 6.246], [1.063, 5.494, 16.166], [5.449, 0.636, 6.58], [6.545, 5.991, 6.519], [4.517, 5.796, 11.552], [3.738, 6.014, 6.243], [5.057, 3.62, 7.994], [6.513, 3.762, 10.062], [7.717, 6.801, 5.763], [5.443, 2.107, 5.901], [2.614, 6.814, 5.41], [1.752, 9.341, 5.876], [2.128, 7.294, 9.99], [5.653, 4.68, 9.057], [9.348, 0.839, 7.219], [1.266, 7.563, 7.602], [7.68, 0.256, 10.721], [9.539, 5.99, 7.207], [3.376, 6.123, 7.828], [2.733, 9.289, 11.667], [9.419, 4.73, 10.864], [9.103, 8.836, 6.349], [5.814, 8.594, 11.171], [0.184, 1.72, 9.374], [10.342, 3.314, 7.248], [1.45, 1.273, 11.693], [6.684, 3.775, 11.671], [9.23, 7.217, 6.163], [2.868, 0.458, 11.742], [7.539, 9.063, 13.582], [4.453, 5.274, 10.012], [9.127, 4.494, 9.281], [0.244, 2.087, 10.982], [4.172, 0.146, 9.205], [2.239, 7.724, 11.551], [8.157, 4.423, 11.845], [9.693, 6.302, 11.093], [0.812, 7.775, 12.332], [9.801, 7.772, 11.747], [7.96, 9.428, 8.443], [6.098, 9.237, 12.686], [9.443, 1.658, 11.848], [6.523, 4.466, 5.952], [3.907, 4.44, 5.815], [3.986, 0.092, 6.06], [8.215, 9.393, 10.012], [1.427, 7.761, 5.986], [8.323, 10.082, 7.017], [5.377, 7.124, 11.565], [3.11, 6.426, 12.135], [5.176, 6.732, 6.052], [1.083, 5.178, 8.639], [6.45, 5.825, 8.17], [5.37, 0.556, 8.2], [7.662, 1.969, 20.592], [5.862, 5.705, 21.08], [7.586, 4.331, 22.944], [4.146, 8.564, 19.095], [5.801, 9.804, 19.52], [1.461, 4.531, 13.568], [7.587, 8.112, 24.322], [0.592, 6.866, 22.741], [4.087, 4.337, 22.953], [5.837, 5.448, 23.227], [4.085, 8.115, 24.328], [9.299, 5.882, 17.592], [5.837, 0.204, 23.235], [0.587, 4.336, 22.953], [9.336, 1.566, 24.715], [9.401, 3.043, 20.82], [2.336, 1.571, 24.722], [4.086, 2.867, 24.346], [5.837, 1.568, 24.713], [0.597, 7.243, 20.672], [7.472, 7.082, 20.514], [6.972, 6.023, 18.809], [2.337, 9.263, 24.759], [2.336, 4.016, 24.766], [3.744, 0.788, 13.035], [9.404, 0.525, 21.002], [9.333, 4.012, 24.764], [0.589, 9.59, 22.943], [4.079, 1.618, 22.76], [4.086, 0.581, 19.109], [2.335, 6.821, 24.706], [4.098, 5.701, 19.187], [7.585, 1.614, 22.758], [7.709, 3.492, 19.068], [2.541, 4.338, 17.34], [5.882, 8.3, 20.92], [0.868, 5.987, 19.072], [5.762, 4.361, 19.132], [2.313, 3.03, 20.968], [4.075, 6.866, 22.742], [0.47, 7.139, 17.36], [0.588, 8.113, 24.327], [5.839, 9.259, 24.754], [2.337, 0.209, 23.24], [7.587, 9.586, 22.936], [2.374, 0.456, 21.107], [0.817, 8.505, 18.939], [4.085, 9.59, 22.943], [2.392, 4.534, 19.531], [0.586, 2.866, 24.347], [4.069, 1.89, 20.687], [9.338, 6.816, 24.695], [2.437, 9.727, 19.442], [9.337, 5.447, 23.227], [2.336, 5.453, 23.231], [4.143, 7.115, 20.631], [5.772, 0.498, 21.141], [5.84, 4.013, 24.765], [2.362, 8.27, 20.908], [1.145, 3.239, 16.066], [5.835, 6.819, 24.693], [0.588, 1.618, 22.76], [7.586, 2.864, 24.343], [2.334, 5.768, 21.142], [9.28, 5.713, 20.877], [9.335, 9.257, 24.753], [3.865, 3.139, 19.034], [9.423, 4.532, 19.227], [9.338, 0.203, 23.236], [7.312, 8.567, 18.772], [7.585, 6.86, 22.739], [0.575, 1.907, 20.644], [7.712, 7.341, 17.003], [2.784, 9.195, 16.349], [7.424, 0.624, 19.114], [5.109, 0.324, 14.529], [9.276, 8.196, 20.57], [7.929, 0.176, 13.438], [2.476, 1.993, 17.518], [1.546, 4.364, 16.493], [5.496, 2.516, 16.32], [4.302, 1.915, 16.254], [5.821, 3.004, 20.676], [2.124, 8.104, 16.368], [2.446, 10.146, 17.179], [0.648, 3.4, 19.025], [6.351, 2.01, 15.529], [9.307, 9.787, 19.046], [3.761, 9.381, 15.556], [9.519, 8.466, 17.055], [5.717, 3.495, 17.102], [0.935, 0.747, 18.978], [9.826, 5.315, 14.02], [0.402, 4.92, 13.818]]}, "structure_after_r2SCAN": {"cell_angstrom": [10.5, 10.5, 30.0], "elements": "O O Si Si Si Si O Si O O O Si O O O O O O O O Si Si Si Si O O O O O O O Si O O O O O O Si O Si O O O Si Si Si Si O O Si Si Si O O O Si O O O O O O Si Si Si O O O O O O Hf O O O Hf O Hf O O Hf Hf O Hf O O O O Hf O Hf Hf O O O O O O O O O O O O O O O O Hf O O Hf Hf O Hf O O O O Hf Hf Hf O Hf Hf Hf Hf O O O O O O Hf O O O O Hf Hf O O Hf Gd C O Gd O O Gd C C O O O O O O Gd O O O O O C", "tags": "0100001111100111010100100100001000100110110110111110111110110001001100001121112222212221222111221122212121111112122221121212122112112221121121211111111111111111111111", "positions_angstrom": [[1.488, 1.186, 7.034], [3.591, 1.115, 10.327], [5.208, 3.607, 6.378], [2.001, 6.512, 8.599], [0.108, 1.765, 7.728], [2.524, 10.424, 6.808], [0.245, 3.768, 11.082], [8.012, 1.161, 12.017], [5.451, 4.658, 12.33], [7.173, 8.804, 14.979], [6.813, 2.263, 12.223], [10.142, 4.735, 8.028], [2.964, 9.984, 8.326], [9.708, 8.951, 10.54], [4.927, 9.438, 10.111], [7.261, 8.237, 10.488], [0.076, 7.246, 5.234], [8.743, 8.174, 12.867], [6.92, 10.474, 6.246], [1.374, 5.794, 15.76], [5.449, 0.636, 6.58], [6.545, 5.991, 6.519], [4.545, 5.836, 11.573], [3.738, 6.014, 6.243], [5.057, 3.62, 7.994], [6.524, 3.777, 10.066], [7.717, 6.801, 5.763], [5.443, 2.107, 5.901], [2.614, 6.814, 5.41], [1.752, 9.341, 5.876], [2.141, 7.301, 9.986], [5.653, 4.68, 9.057], [9.348, 0.839, 7.219], [1.266, 7.563, 7.602], [7.734, 0.291, 10.676], [9.539, 5.99, 7.207], [3.376, 6.123, 7.828], [2.735, 9.354, 11.626], [9.445, 4.761, 10.857], [9.103, 8.836, 6.349], [5.839, 8.613, 11.146], [0.192, 1.721, 9.357], [10.342, 3.314, 7.248], [1.456, 1.311, 11.658], [6.705, 3.811, 11.674], [9.23, 7.217, 6.163], [2.885, 0.52, 11.716], [7.596, 9.143, 13.499], [4.486, 5.314, 10.029], [9.12, 4.505, 9.278], [0.277, 2.134, 10.939], [4.172, 0.146, 9.205], [2.269, 7.779, 11.538], [8.188, 4.444, 11.845], [9.709, 6.338, 11.048], [0.842, 7.818, 12.313], [9.846, 7.798, 11.714], [7.96, 9.428, 8.443], [6.18, 9.339, 12.595], [9.458, 1.766, 11.794], [6.523, 4.466, 5.952], [3.907, 4.44, 5.815], [3.986, 0.092, 6.06], [8.241, 9.404, 9.999], [1.427, 7.761, 5.986], [8.323, 10.082, 7.017], [5.419, 7.16, 11.614], [3.141, 6.493, 12.137], [5.176, 6.732, 6.052], [1.083, 5.178, 8.639], [6.45, 5.825, 8.17], [5.37, 0.556, 8.2], [7.969, 2.246, 20.246], [6.168, 5.995, 20.737], [7.904, 4.639, 22.578], [4.458, 8.837, 18.763], [6.111, 10.078, 19.19], [2.25, 4.046, 13.175], [7.905, 8.42, 23.957], [0.909, 7.173, 22.376], [4.404, 4.645, 22.588], [6.155, 5.756, 22.861], [4.402, 8.423, 23.963], [9.64, 6.086, 17.264], [6.155, 0.512, 22.87], [0.904, 4.644, 22.587], [9.654, 1.874, 24.35], [9.716, 3.321, 20.47], [2.653, 1.879, 24.357], [4.404, 3.175, 23.981], [6.154, 1.876, 24.347], [0.921, 7.513, 20.317], [7.8, 7.386, 20.204], [7.325, 6.276, 18.542], [2.654, 9.571, 24.394], [2.654, 4.324, 24.4], [3.783, 0.905, 12.965], [9.712, 0.822, 20.651], [9.651, 4.319, 24.399], [0.907, 9.898, 22.577], [4.397, 1.926, 22.394], [4.396, 0.845, 18.772], [2.653, 7.129, 24.341], [4.412, 5.977, 18.862], [7.903, 1.921, 22.392], [8.008, 3.769, 18.759], [2.817, 4.65, 17.01], [6.191, 8.583, 20.579], [1.176, 6.244, 18.735], [6.075, 4.656, 18.869], [2.622, 3.314, 20.609], [4.392, 7.174, 22.377], [0.775, 7.382, 17.02], [0.906, 8.421, 23.962], [6.156, 9.567, 24.389], [2.654, 0.517, 22.875], [7.904, 9.894, 22.571], [2.688, 0.745, 20.752], [1.141, 8.754, 18.58], [4.402, 9.898, 22.577], [2.706, 4.816, 19.187], [0.904, 3.174, 23.982], [4.375, 2.165, 20.334], [9.655, 7.124, 24.329], [2.748, 9.994, 19.102], [9.654, 5.755, 22.861], [2.654, 5.761, 22.866], [4.452, 7.404, 20.286], [6.087, 0.785, 20.787], [6.157, 4.321, 24.4], [2.672, 8.555, 20.555], [1.423, 3.526, 15.743], [6.152, 7.127, 24.328], [0.906, 1.926, 22.395], [7.904, 3.172, 23.978], [2.649, 6.059, 20.784], [9.608, 5.997, 20.542], [9.653, 9.564, 24.387], [4.183, 3.426, 18.701], [9.736, 4.79, 18.913], [9.656, 0.511, 22.87], [7.627, 8.833, 18.471], [7.902, 7.168, 22.373], [0.889, 2.188, 20.301], [7.972, 7.509, 16.733], [3.095, 9.425, 16.054], [7.711, 0.907, 18.773], [5.373, 0.649, 14.329], [9.605, 8.47, 20.214], [8.002, 0.252, 13.376], [2.736, 2.268, 17.211], [1.835, 4.668, 16.143], [5.807, 2.911, 16.011], [4.642, 2.233, 16.003], [6.126, 3.278, 20.355], [2.418, 8.337, 16.025], [2.727, 10.383, 16.866], [0.963, 3.655, 18.683], [6.646, 2.47, 15.154], [9.632, 10.068, 18.671], [4.121, 9.6, 15.32], [9.82, 8.662, 16.686], [6.014, 3.891, 16.794], [1.245, 1.006, 18.65], [10.619, 4.959, 13.483], [1.187, 4.501, 13.346]]}, "run_times": ["melt and quench of 2 cells with the learned potential PET-MAD, 64 runs (166 atoms): 3,452 to 7,091 s each on 4 vCPUs (AMD EPYC).", "r²SCAN relaxation in VASP, 126 runs (166 atoms): 1,033 to 8,499 s each on 16 vCPUs (AMD EPYC, Intel Xeon).", "HSE06 single point in VASP, 4 runs (166 atoms): 1,476 to 3,916 s each on 16 vCPUs (AMD EPYC)."]}